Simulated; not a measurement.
{"formula": "BaCaAl4", "space_group": "P-3m1", "property": "Bader charges", "method": {"name": "r²SCAN, with Bader's analysis of the density", "program": "our DFT code", "known_error": "In our tests on over 100 crystals, our DFT code's and VASP's mean charges of an element differed by 0.01 e in the median, and by about 0.3 e at most, in perchlorates, where our DFT code's match a calculation with all the electrons."}, "notes": ["Sites are numbered by element in the order of the structure's list, and are given only where an element's atoms differ by 0.05 e or more.", "A Bader charge is not an oxidation state: in a salt it's usually smaller, and in an alloy it also counts how the atoms share the space.", "Our own script averages the atoms' charges, and gives any maximum of the density on a bond between two like atoms of a non-metal or metalloid to those atoms.", "Electrons between the atoms, as in an electride, count as an atom's unless the density has a maximum there."], "values": {"mean_charges_e": {"Ba": 0.95, "Ca": 1.3, "Al": -0.56}, "charges_of_unlike_sites_e": {"Al1": -0.48, "Al2": -0.51, "Al3": -0.59}, "mean_basin_volumes_Å3": {"Ba": 26.0, "Ca": 14.9, "Al": 25.1}}, "structure": {"cell": {"a": 5.844, "c": 9.567}, "sites": [["Ba", "2d", "1/3", "2/3", 0.0647], ["Ca", "2d", "1/3", "2/3", 0.4334], ["Al", "1a", 0, 0, 0], ["Al", "1b", 0, 0, 0.5], ["Al", "6i", 0.1687, 0.8313, 0.7348]], "relaxed_in": "r²SCAN", "starting_structure": "a calculated one from the Alexandria database"}, "ground_state": {"method": "r²SCAN", "program": "our DFT code", "energy_above_hull_meV_per_atom": 70, "magnetic_order": "none"}, "run_times": {"this_property": ["Our DFT code, r²SCAN single point with Bader charges (12 atoms, 450 k-points): 8 s on 16 vCPUs (AMD EPYC)."]}}